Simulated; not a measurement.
{"formula": "AgCd2GaS4", "space_group": "I-42m", "property": "relaxed structure and formation energy", "method": {"name": "r²SCAN", "program": "dft", "known_error": "On compounds other than oxides and halides in our tests, it missed measured formation enthalpies by 0.06 eV per atom and volumes by 1.6% on average. Its competing phases and elements may have used any of our builds. Put on one zero, their energies agreed within 0.13 meV per atom in nine of ten, but about one magnetic run in fifty ended in another state."}, "notes": ["A learned potential took the relaxation's first steps, and DFT finished it. No distortion of lower symmetry was looked for, except any that an order of spins or orbitals brings, so the crystal may be unstable against one.", "The hull is built from a list of measured and predicted phases of these elements, in the same method. Most of those were relaxed by a learned potential and then loosely by DFT, which in a few left the potential's cell as it was.", "In our tests the cohesive energies of 22 transition metals missed by 0.4 eV per atom on average, and a compound carries its elements' errors in proportion.", "The formation energy is relative to fcc Ag, hcp Cd, α-Ga and orthorhombic S₈.", "r²SCAN puts Cu's and Ag's filled d levels too high, so such a compound's gap is typically 0.6 to 1.1 eV too narrow, and can close."], "structure": {"cell": {"a": 5.829, "c": 11.036}, "sites": [["Ag", "2a", 0, 0, 0], ["Cd", "4d", 0, 0.5, 0.25], ["Ga", "2b", 0, 0, 0.5], ["S", "8i", 0.2292, 0.2292, 0.3834]], "relaxed_in": "r²SCAN", "before_relaxation": {"source": "a calculated one from the Alexandria database", "space_group": "I-42m", "cell": {"a": 5.862, "c": 11.192}, "sites": [["Ag", "2a", 0, 0, 0], ["Cd", "4d", 0, 0.5, 0.25], ["Ga", "2b", 0, 0, 0.5], ["S", "8i", 0.2303, 0.2303, 0.3836]]}}, "values": {"formation_energy_eV_per_atom": -0.721, "energy_above_hull_meV_per_atom": 1, "cohesive_energy_eV_per_atom": 3.18, "band_gap_eV": 1.45, "gap_is_direct": true, "least_direct_gap_eV": 1.45, "density_g_per_cm3": 4.7, "volume_Å3_per_atom": 23.43, "magnetic_order": "none", "dimensions_of_bonding": 3, "is_polar": false, "nearest_neighbours_Å": {"Ga–S": 2.29, "Cd–S": 2.54, "Ag–S": 2.58}, "neighbours": {"Ag": "4 S at 2.58 Å [AgS₄ tetrahedron, angles 104 to 120°]", "Cd": "4 S at 2.54 Å [CdS₄ tetrahedron]", "Ga": "4 S at 2.29 Å [GaS₄ tetrahedron]", "S": "1 Ga at 2.29 Å, 2 Cd at 2.54 Å and 1 Ag at 2.58 Å"}, "lowest_mixture_of_other_formulas": [{"formula": "CdS", "space_group": "P6_3mc", "share_of_atoms": 0.5, "formation_energy_eV_per_atom": -0.81, "structure_is_from": "the Materials Project"}, {"formula": "AgGaS2", "space_group": "I-42d", "share_of_atoms": 0.5, "formation_energy_eV_per_atom": -0.634, "structure_is_from": "the Materials Project"}], "energy_above_that_mixture_meV_per_atom": 1}, "measured": ["Measured on Cd2GaAgS4 (Pmn21): band gap 2.15 eV (300 K).", "Measured on Cd2GaAgS4 (Pmn21): band gap 2.28 eV (single crystal, 297 K, optical absorption edge).", "Measured on AgCd2GaS4 (orthorhombic): density 4.726 g/cm³ (from X-ray cell).", "Measured on AgCd2GaS4 (orthorhombic, Pmn21): density 4.7557 g/cm³ (X-ray density).", "Measured on AgCd2GaS4 (orthorhombic): optical gap 2.15 eV (300 K, n-type).", "Measured on AgCd2GaS4 (orthorhombic, Pmn21): optical gap 2.15 eV (300 K).", "Measured on Cd2GaAgS4 (Pmn21): volume 23.30 Å³/atom (293 K, diffraction)."], "notes_on_the_results": {"notes": ["Through its 4 S, Ag shares corners with 8 Cd and 4 Ga. Through its 4 S, Cd shares corners with 4 Ag, 4 Cd (Cd–S–Cd 109°) and 4 Ga. Through its 4 S, Ga shares corners with 4 Ag and 8 Cd.", "Another structure of this formula, a measured one (COD 2205826) in space group Pmn2_1, lies 2 meV per atom below the crystal, which counts as a tie, and has nearly the same volume.", "No moments survive from a start with parallel spins.", "The band gap is direct, at Γ."]}, "run_times": {"relaxation_and_ground_state": ["The learned potential PET-MAD, first guess at the structure, which DFT may not use (8 atoms): 14 s on 4 vCPUs (Intel Xeon).", "r²SCAN single point, 2 runs (8 atoms): 11 s (200 k-points) and 13 s (75 k-points, spin-polarised) on 4 vCPUs (Intel Xeon).", "r²SCAN relaxation (8 atoms, 75 k-points, 5 steps): 21 s on 4 vCPUs (Intel Xeon).", "r²SCAN single point with band energies, 2 runs (8 atoms, 75 k-points): 10 s (bands at 13 k-points) and 17 s (bands at 38 k-points) on 4 vCPUs (Intel Xeon).", "Together these used 5.7 vCPU-minutes."]}}